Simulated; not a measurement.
{"formula": "BiB3O6", "space_group": "Pca2_1", "property": "point defect", "of": {"defect": "Cl on O's site", "site": ["O", "4a", 0.2116, 0.3093, 0.5374]}, "method": {"name": "HSE06 supercell at one k-point, with the atoms held where r²SCAN left them after a search in PBEsol, and corrected for its size", "program": "VASP 6.6.1, with our DFT code for the band gap and the permittivities, and pydefect 0.10.1 for the correction"}, "notes": ["Only the nearest neighbours are listed, so longer bonds may be left out.", "In such a compound of Bi, HSE06's gap may be too wide as well as too narrow, and the levels' depths err with it.", "The remaining notes are on the crystal's structure and ground state.", "With spin–orbit coupling a gap in r²SCAN is usually too narrow, so it needn't be nearer the real one than the gap without."], "caution": "Some of these results are doubtful; see the notes after them.", "values": {"host_band_gap_eV": 5.37, "stable_charges": [1, 0], "further_charges_may_be_stable": true, "transition_levels": [{"charges": "+1/0", "above_valence_band_eV": null, "below_conduction_band_eV": null}]}, "structure": {"cell": {"a": 18.464, "b": 4.461, "c": 4.288}, "sites": [["Bi", "4a", 0.1622, 0.1548, 0], ["B", "4a", 0.0016, 0.8245, 0.0808], ["B", "4a", 0.0723, 0.6717, 0.5529], ["B", "4a", 0.2128, 0.634, 0.5298], ["O", "4a", 0.0181, 0.8722, 0.7263], ["O", "4a", 0.0602, 0.3617, 0.628], ["O", "4a", 0.0679, 0.7365, 0.2231], ["O", "4a", 0.1458, 0.7572, 0.6621], ["O", "4a", 0.2116, 0.3093, 0.5374], ["O", "4a", 0.2244, 0.7466, 0.2114]], "relaxed_in": "r²SCAN", "starting_structure": "a calculated one from the Materials Project"}, "ground_state": {"method": "r²SCAN", "program": "our DFT code", "energy_above_hull_meV_per_atom": 0, "magnetic_order": "none"}, "notes_on_the_results": {"notes": ["Charges from +1 to −1 were calculated, in a supercell of 160 atoms whose images lie 8.9 Å apart. There, at one mean-value k-point, away from Γ, VASP relaxed eleven defect structures with PBEsol, and then, with r²SCAN, the best at each charge that the defect held. A relaxation stops, often at its first step in the second functional, once it is predicted to gain under 4 meV more in the first or 8 meV in the second, and that gain is counted. One that runs out of steps may have up to 50 meV left. The size correction (after Kumagai and Oba) uses a static permittivity of 16 to 27 by axis. Of three sites it is on the one that is lowest at a charge of +1, by 0.66 and 1.31 eV in PBEsol. Its other charges were started only there, and on another site its levels may differ. Of the six sites that O has, only three were calculated.", "VASP then ran HSE06 on three of the defect's structures and on the perfect cell, with the atoms held. Those are the states that were stable in r²SCAN or might become so, and the hybrid hasn't tested any other charge. The valence-band top is the perfect cell's highest level, moved by r²SCAN's step from its k-point to the true top, and the gap of 5.4 eV is HSE06's by our DFT code. These values leave out spin–orbit coupling, which narrows the ground state's gap by 1.05 eV.", "As the Fermi level rises through the gap, the defect's charge goes from +1 to 0. (+1/0) isn't settled: at a charge of 0, the study in r²SCAN, with self-interaction taken out, traps its electron, and the hybrid binds it less than that study does, and by under 0.6 eV if at all, on a structure from that study. It isn't known whether the defect can turn negative.", "Counting from the valence-band top, the study from r²SCAN's energies, in the same gap, has (+1/0) at 4.48 eV. That study's energy at a charge of 0 isn't plain r²SCAN's, whose self-interaction tends to spread a carrier. The trapped electron's energy is taken from its orbital, as calculated in the same structure without that carrier.", "At a charge of +1, it has 1 B at 1.92 Å and 3 Bi at 2.69 to 2.77 Å, where O had 1 B at 1.45 Å and 3 Bi at 2.29 to 2.57 Å.", "With self-interaction taken out, the study in r²SCAN traps an electron 0.89 eV from the conduction-band bottom, at a charge of 0. Methods can differ by half an eV or more on such a carrier, even on one structure.", "These further numbers aren't settled. A state at a charge of 0 isn't counted, since a carrier is bound less than in r²SCAN with its self-interaction taken out. If it is counted, then by HSE06's own states, at +1 and 0, (+1/0) lies 0.55 eV below the conduction-band bottom.", "No starting structure put a second electron into the first one's distortion, so a state with two may lie lower than any here, which would deepen its level or add one.", "The remaining notes are on the crystal's structure and ground state.", "Without spin–orbit coupling, a wide gap in r²SCAN of an oxide of Bi is typically within about 10% of the measured edge of absorption."], "on_the_method": {"known_error": "Twenty donors' levels were 0.13 eV from measured ones on average, but the eight deeper than 0.1 eV were 0.3 off and the worst 1.2."}}, "run_times": {"this_property": ["Our DFT code, r²SCAN single point (40 atoms, 30 k-points): 19 s on 4 vCPUs (AMD EPYC).", "Our DFT code, HSE06 single point with band energies (40 atoms, 18 k-points, bands at 5 k-points): 3.0 min on 16 vCPUs (AMD EPYC).", "Our DFT code, r²SCAN single point with band energies (40 atoms, 50 k-points, bands at 4 k-points): 15 s on 16 vCPUs (AMD EPYC).", "Our DFT code, r²SCAN DFPT Γ-point phonons, permittivity and Born charges with their ground state (40 atoms, 30 k-points, further k-points of its own for the field's response): 2.3 min on 16 vCPUs (AMD EPYC).", "pydefect, finite-size charge corrections, 21 runs: 3 to 11 s each on 4 vCPUs (AMD EPYC), summing to 90 s.", "Its runs, timed or not, include those on the perfect crystal, and the semilocal search for the defect's structures."]}}